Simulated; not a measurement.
{"formula": "RbK2SnSb3", "space_group": "Cm", "property": "plasma frequency and Fermi velocity", "method": {"name": "r²SCAN+rVV10", "program": "The DFT code and BoltzTraP2 26.3.1", "known_error": "In our tests on 28 metals, its plasma frequencies missed the measured ones by 13% in the median and were mostly too high, most of all in the magnets Fe and FeSn, at 1.7 and 2.6 times the measured."}, "caution": "Some of these results are doubtful; see the notes after them.", "structure": {"cell": {"a": 17.741, "b": 4.305, "c": 7.076, "beta": 96.59}, "sites": [["Rb", "2a", 0, 0, 0], ["K", "2a", 0.2897, 0, 0.7381], ["K", "2a", 0.703, 0, 0.2461], ["Sn", "2a", 0.0862, 0, 0.4903], ["Sb", "2a", 0.3663, 0, 0.2523], ["Sb", "2a", 0.6276, 0, 0.7503], ["Sb", "2a", 0.9207, 0, 0.5009]], "relaxed_in": "r²SCAN+rVV10", "starting_structure": "a calculated one, made by putting other elements into a structure from the Materials Project or the Crystallography Open Database and relaxing it with the learned potential PET-OMat"}, "values": {"plasma_frequency_eV": null, "rms_fermi_velocity_1e5_m_per_s": null, "resistivity_times_mean_free_path_1e-16_ohm_m2": null}, "ground_state": {"method": "r²SCAN+rVV10", "program": "dft", "energy_above_hull_meV_per_atom": 18, "magnetic_order": "none"}, "notes_on_the_results": {"notes": ["BoltzTraP2 interpolated the bands from 4789 irreducible k-points. The sums over the Fermi surface are at 300 K, without spin–orbit coupling. The plasma frequency is Drude's, unscreened. All electrons are taken to have one mean free path λ, which isn't calculated. Correlations that make electrons heavier are left out. The figures below failed a check, so they are only a guide, and aren't given as values.", "The plasma frequency is 0.20 eV along b, 0.19 at 17° from a and 0.13 at 17° from the normal to the ab plane, with a root mean square of 0.18. The root-mean-square velocity is 2.31 × 10⁵ m/s. On their own k-mesh, these sums have 0.009 states per eV and atom at the Fermi level.", "The resistivity times λ is 3300 × 10⁻¹⁶ Ω m² at 16° from a, 3400 along b and 6400 at 16° from the normal to the ab plane, with a harmonic mean of 4000. A product of over 999 isn't given as a value, since it is only rough, and the k-mesh's noise can make it far too low.", "With under 0.02 states per eV and atom at the Fermi level the sums are unsure, since the k-meshes may miss or misjudge such small pockets of carriers. The valence and conduction bands overlap by next to nothing, if at all, so the number of carriers depends strongly on the temperature.", "A plasma frequency under 0.2 eV may be mostly the k-mesh's noise.", "The remaining notes are on the crystal's structure and ground state.", "The ground state's bands, in r²SCAN+rVV10, touch or overlap only slightly, and that functional can close a real gap."]}, "run_times": {"this_property": ["r²SCAN+rVV10 single point with band energies, 10 runs (7 atoms, 120 k-points): from 17 s (bands at 82 k-points) to 1.9 min (bands at 2,394 k-points) on 16 vCPUs (Intel Xeon), summing to 7.5 min.", "BoltzTraP2, band interpolation and Boltzmann transport, 4 runs (7 atoms, 2 bands): from 2 s (82 irreducible k-points) to 13 s (1,602 irreducible k-points) on 4 vCPUs (AMD EPYC), summing to 22 s.", "BoltzTraP2, band interpolation and Boltzmann transport (7 atoms, 2 bands, 4,789 irreducible k-points): 41 s on 32 vCPUs (AMD EPYC).", "Together these used 2.4 vCPU-hours."]}}